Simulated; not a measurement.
{"formula": "ScCo2Sn", "space_group": "Fm-3m", "property": "Mössbauer parameters", "of": {"nucleus": "119Sn"}, "method": {"name": "r²SCAN", "program": "dft", "known_error": "In our tests its isomer shifts missed 27 measured ones by 0.12 mm/s on average, and its splittings were typically a quarter off, and too large for tin(II)."}, "notes": ["The parameters are for atoms at rest. The splitting has the sign of eQVzz, for the excited nucleus's tabulated quadrupole moment Q of −132 mb (Stone, IAEA, INDC(NDS)-0833, 2021).", "The hyperfine field rests on the calculated magnetic order, leaves out its orbital and dipolar parts, and isn't given as a value. At Sb in Pd₂MnSb it was 15% too large (Phys. Rev. C 13, OSTI 7362589).", "The isomer shift is against CaSnO₃ or SnO₂, from the density at the nucleus by a straight line that is fitted to measured shifts. How well it ranks similar crystals hasn't been tested.", "Spin–orbit coupling is left out, which can move the gradients at and beside Sn. In our tests it moved some heavy elements' by next to nothing, and Bi's in Bi₂Se₃ by over half.", "The gradients are those of the magnetic state, whose order, uneven filling of the orbitals or slight distortion can give a site a gradient or an asymmetry that the structure's symmetry forbids.", "The remaining notes are on the crystal's structure and ground state.", "r²SCAN can give a metal moments that are too large, or that the real one lacks, and can choose the wrong order."], "caution": "The crystal's structure or ground state is in some doubt; see the notes after the results.", "values": {"sites": {"Sn": {"isomer_shift_mm_per_s": 1.26, "quadrupole_splitting_mm_per_s": 0.1, "Vzz_1e21_V_per_m2": -1.21, "asymmetry": 0, "Vzz_axis": "along ⟨100⟩", "contact_hyperfine_field_T": null}}}, "structure": {"cell": {"a": 6.218}, "sites": [["Sc", "4a", 0, 0, 0], ["Co", "8c", 0.25, 0.25, 0.25], ["Sn", "4b", 0.5, 0.5, 0.5]], "relaxed_in": "r²SCAN", "starting_structure": "a measured one from the Crystallography Open Database"}, "ground_state": {"method": "r²SCAN", "program": "dft", "energy_above_hull_meV_per_atom": 0, "magnetic_order": "antiferromagnetic"}, "notes_on_the_results": {"notes": ["At Sn the calculation gives a contact hyperfine field of zero.", "By Löwdin's projections, Sn's valence shell holds 1.35 s and 3.37 p electrons, of which the p orbital along the axis of Vzz holds 1.13 electrons, and the two across it 1.12 each on average. These counts move charge from anions to cations, so they compare only between sites with like neighbours, and to about 0.03 electron. So small an imbalance says little about the gradient. In a few test crystals an s electron was worth about +3.6 mm/s of shift, and a p electron −0.4.", "The structure's symmetry would allow no gradient at Sn, but the magnetic order, or a distortion too slight to be shown, breaks that symmetry.", "The remaining notes are on the crystal's structure and ground state.", "In its magnetic order, a distortion strains the crystal by up to 2.1%, which is averaged out in the structure that is given."]}, "run_times": {"this_property": ["r²SCAN single point with electric field gradients, 2 runs (8 atoms, spin-polarised): 27 s (1,536 k-points) and 39 s (3,380 k-points) on 16 vCPUs (AMD EPYC).", "r²SCAN single point (8 atoms, 720 k-points, spin-polarised): 36 s on 4 vCPUs (AMD EPYC).", "Together these used 20 vCPU-minutes."]}}